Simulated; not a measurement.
{"step": "SiH4* + Cl* → SiH3* + HCl*", "covered_by": "Cl*, 10 in the cell, or 8.5 a nm²", "face": "CoSi(100)", "about": "Part of a network of reactions for the thermal atomic layer deposition of CoSi on itself. The slab was cut from the crystal at rev-vdW-DF2's lattice (a = 4.419 Å), and is 7.5 Å thick, with its lowest 50% of atoms held and Co and Si outermost. In rev-vdW-DF2 it had the lowest surface energy, by only 1 to 3%, of 29 endings of 6 low-index faces that aren't polar, each in its smallest cell, at chemical potentials midway between those of the film's equilibria with its two neighbouring solids. In rev-vdW-DF2's tests of this slab with Cl, CO and an adatom, a finer k-mesh than the energies' moved an energy of adsorption by up to 0.008 eV (0.5%), a wider cell (where the site was the same) by 0.005 eV (0.3%), and more held layers by 0.01 eV (0.7%), where the percentages are of those energies' mean size. The clean slab has no moment in rev-vdW-DF2, but r²SCAN+rVV10 has a magnetic state that is 20 meV an atom lower, which isn't used.", "method": "Plane-wave PAW DFT in our DFT code. rev-vdW-DF2 made the structures and vibrations, from starts that learned potentials proposed, and r²SCAN+rVV10, optB88-vdW and RPBE are single points on those structures. optB88-vdW is close kin to rev-vdW-DF2, so their agreement shows little. RPBE has no dispersion, so it binds large fragments too weakly, to the slab and to each other. A star marks what is adsorbed. Energies are electronic, with no zero-point energy unless they say so. PET-MAD ran with D3 dispersion. The slab is Co48Si48, with its lowest 48 atoms held, in a cell of 1.17 nm² by 25 Å, with a dipole correction. Its k-mesh is 2×2 shifted for structures and 3×3 for energies, which are extrapolated from a Gaussian smearing of 0.2 eV. Each energy had a search for lower electronic states. rev-vdW-DF2's also tested for a magnet, and the other methods have spin only where it found one. In a bond or a structure the slab's atoms are marked (s) and the layer's (l), and z is from the slab's highest atom under the layer alone. Atoms count as bonded within 1.22 times the sum of their covalent radii plus 0.1 Å, and hollows of different stacking aren't told apart. Wavenumbers are with the slab held still, so by the reduced mass the stretch of a bond to one of its atoms is too low, by up to about half where that atom is much the lighter. The layer is held still too, so the stretch of a heavy atom's bond to one of its light atoms can be several times too low. The layer's copies are spectators, and whatever the equation names is added to them. Every structure has that same count, which stay whole on the slab but are arranged anew, and its energy is taken against the layer alone, as its own search arranged it, which needn't be the lowest way. What is added can squeeze the spectators into the rest of a small cell, which can cost more than on a wide face at this coverage. Only a metal atom that is added, bare or in a complex, may bond to spectators, and not if one of its ligands is their like. Any other bond to one counts as another species, and so as another step. Whether such a layer would form, or last at a process's temperature, isn't tested here. Each reactant and product is at its lowest found, in a cell of its own with the whole layer. But SiH4* was sought by landing the free molecule, so a lower form may lie behind a barrier. A path may pass through such a form, and the values still count from the given one.", "the_layer_alone_in_rev-vdW-DF2": {"copies_by_their_bonds": {"Cl to 1 Co and 1 Si": 8, "Cl to 1 Si": 2}, "it_rebuilds_the_face": "It moves atoms of the slab by up to about 1.1 Å."}, "search": "The learned potential PET-MAD began 18 scans and 40 guesses with the bonds half made, tried tops in 80 further arrangements of the spectators, and refined the lowest. DFT tried 2 of its lowest paths, and a lower one may exist. Moves between sites, of the spectators too, are taken to be faster than the step.", "known_errors": ["Against 15 barriers of small molecules on Ru, Rh, Ir and NiAl, derived from measurements (three are those of functionals that match molecular beams, one of them RPBE), the mean absolute error was 0.41 eV (46% of the mean size) in rev-vdW-DF2, 0.50 (55%) in r²SCAN+rVV10, 0.35 (39%) in optB88-vdW and 0.16 (18%) in RPBE. On average rev-vdW-DF2 put the 7 from the gas 0.56 eV (77%) too low, the 5 splittings on the surface 0.29 eV (31%) too low and the 3 recombinations 0.28 eV (22%) too high. In rev-vdW-DF2, 29 differences between them of over 0.2 eV (0.87 on average) were 58% off, and 86% had the right sign. So rev-vdW-DF2 missed our pass mark (0.2 eV and 25%, with differences under 50% off and 85% right in sign). RPBE met it. Trends between faces are barely tested. No measured case had a halogen, a precursor or a large ligand, or was on Mo or a silicide.", "That check is of clean faces. Among spectators only two values were checked, water's binding among O on Ru and CO's barrier to burning among O on Rh (with 0.44 of a layer, against the measured 0.5), and the mean absolute error was 0.18 eV (20% of the mean size) in rev-vdW-DF2, 0.33 (37%) in r²SCAN+rVV10, 0.18 (21%) in optB88-vdW and 0.27 (30%) in RPBE. These are too few for a pass.", "A lower arrangement may exist. A fragment that is no step's reactant has seldom had such a start.", "Of 161 random states and tops on covered faces, a search twice as long from another seed found one lower by over 0.1 eV for 29 (18%), by 1.12 eV at most, and only a higher one for 25. It found one for 1 of the 2 that had none.", "In 14 random cases with no spin in the narrower cells, VASP's r²SCAN+rVV10 gave the saddles' heights over their two ends within 0.008 eV of this program's on average (1.0% of their mean size), and 0.04 eV at worst."], "outcome": "The top is a saddle that was converged on DFT's forces, with a negative curvature along its mode. DFT relaxations from its two sides gave the structures before and after it. Those could stop at 0.05 eV/Å, so either may be a shelf and no true minimum.", "top_above_the_reactants_eV": {"covered": {"rev-vdW-DF2": 1.94, "r²SCAN+rVV10": 1.87, "optB88-vdW": 2.3, "RPBE": 2.8, "range": "0.93 eV, 42% of their mean size (0.43 eV without RPBE)"}, "clean": {"rev-vdW-DF2": 0.66, "r²SCAN+rVV10": 0.71, "optB88-vdW": 0.69, "RPBE": 0.68}}, "top_above_the_products_eV": {"covered": {"rev-vdW-DF2": 2.31, "r²SCAN+rVV10": 2.41, "optB88-vdW": 2.38, "RPBE": 2.91, "range": "0.60 eV, 24% of their mean size (0.10 eV without RPBE)"}, "clean": {"rev-vdW-DF2": 0.09, "r²SCAN+rVV10": 0.13, "optB88-vdW": 0.02, "RPBE": 0.05}}, "reaction_energy_eV": {"covered": {"rev-vdW-DF2": -0.37, "r²SCAN+rVV10": -0.53, "optB88-vdW": -0.08, "RPBE": -0.12, "range": "0.45 eV, 164% of their mean size (0.45 eV without RPBE)", "signs": "agree"}, "clean": {"rev-vdW-DF2": 0.57, "r²SCAN+rVV10": 0.58, "optB88-vdW": 0.67, "RPBE": 0.63}}, "rise_of_the_top_from_the_clean_face_eV": {"rev-vdW-DF2": 3.57, "r²SCAN+rVV10": 3.85, "optB88-vdW": 3.69, "RPBE": 4.55, "range": "0.98 eV, 25% of their mean size (0.28 eV without RPBE)", "signs": "agree"}, "rates": {"about": "By transition-state theory, at kT/h over the highest in free energy of the top and the two sides, with no tunnelling, diffusion or count of equivalent paths. Where two fragments meet, a constant is per site, and is to be multiplied by both coverages. The adsorbate's atoms vibrate harmonically on a rigid slab, with imaginary modes and those under 50 cm⁻¹ raised to that, which understates the entropy of what is loosely bound. They leave out the layer's own vibrations and the entropy of its arrangements.", "°C": [200, 300, 400], "forward": {"rev-vdW-DF2_zero_point_change_to_the_top_eV": -0.03, "rev-vdW-DF2_prefactor_over_the_top_at_300_°C_per_s": "2.4e+10", "log10_rate_constant_per_s": {"rev-vdW-DF2": [-9.9, -6.4, -3.9], "r²SCAN+rVV10": [-9.2, -5.8, -3.5], "optB88-vdW": [-13.7, -9.5, -6.6], "RPBE": [-19.0, -13.9, -10.4], "range": [9.8, 8.1, 6.9], "range_without_RPBE": [4.5, 3.7, 3.1]}}, "backward": {"rev-vdW-DF2_zero_point_change_to_the_top_eV": -0.04, "rev-vdW-DF2_prefactor_over_the_top_at_300_°C_per_s": "2.3e+11", "log10_rate_constant_per_s": {"rev-vdW-DF2": [-12.7, -8.5, -5.6], "r²SCAN+rVV10": [-13.8, -9.4, -6.4], "optB88-vdW": [-13.5, -9.2, -6.1], "RPBE": [-19.2, -13.9, -10.1], "range": [6.5, 5.4, 4.5], "range_without_RPBE": [1.1, 0.9, 0.8]}}}, "in_rev-vdW-DF2": {"apart": {"SiH4*": "it lies clear of the slab", "Cl*": "Cl to 1 Co and 1 Si", "HCl*": "it lies clear of the slab", "SiH3*": "Si to 2 Co and 3 Si; H to 1 Co"}, "along_the_path": {"before": {"eV_against_the_top_on_the_structures_mesh": -0.86, "parting_Si1–H2_Å": 1.56, "forming_H2–Cl6_Å": 2.94, "bonded": "H to 1 Co; Cl to 1 Co and 1 Si"}, "top": {"eV_against_the_top_on_the_structures_mesh": 0.0, "parting_Si1–H2_Å": 2.19, "forming_H2–Cl6_Å": 1.43, "bonded": "Si to 1 Co and 1 Si"}, "after": {"eV_against_the_top_on_the_structures_mesh": -1.13, "parting_Si1–H2_Å": 3.96, "forming_H2–Cl6_Å": 1.31, "bonded": "Si to 1 Co and 1 Si"}}, "at_the_top": {"bonds_to_the_slab_Å": {"Si1–Co(s)": [2.43], "Si1–Si(s)": [2.9]}, "own_bonds_Å": {"Si1–H3": 1.5, "Si1–H4": 1.49, "Si1–H5": 1.48, "H2–Cl6": 1.43}, "bader_charge_e": 0.0, "bader_charges_e": {"Si1": 2.02, "H2": 0.2, "H3": -0.64, "H4": -0.62, "H5": -0.62, "Cl6": -0.33}, "work_function_eV": {"the_layer_alone": 5.66, "with_it": 5.74}, "wavenumbers_cm-1": "88i 116 125 178 198 225 327 500 527 571 739 858 929 935 1118 2140 2161 2202", "to_the_nearest_spectators_Å": ["H5–Cl(l) 2.42", "H4–Cl(l) 2.60", "Cl6–Cl(l) 3.10"], "structure_Å": "Si1 0.00 0.00 1.69; H2 1.50 1.29 0.74; H3 -0.31 1.27 2.42; H4 1.20 -0.55 2.37; H5 -1.14 -0.92 1.93; Cl6 2.38 2.12 1.50; Si(s) -1.40 1.66 -0.24; Co(s) 0.38 0.34 -0.68; Cl(l) -2.74 -2.62 1.30; Cl(l) 3.31 -1.38 1.09; Cl(l) 4.29 4.51 1.00"}}, "notes": ["SiH4* is bound differently on the clean face (Si to 1 Co and 1 Si; H to 1 Co; H to 1 Si), so the two faces' values are of unlike states.", "HCl* is bound differently on the clean face (Cl to 1 Co), so the two faces' values are of unlike states."], "doubts": ["Some of these results are doubtful; see the notes after them."], "notes_on_the_results": {"doubts": ["SiH4*, with the layer, moves an atom of the slab by about 1.15 Å, so it doesn't simply lie on the face as that was cut.", "On PET-MAD 7 of 32 starts of SiH4* on the clean face broke up, so it may split as it lands. Its state is only the lowest that stayed whole.", "Cl*, with the layer, moves an atom of the slab by about 1.21 Å, so it doesn't simply lie on the face as that was cut.", "HCl*, with the layer, moves an atom of the slab by about 1.15 Å, so it doesn't simply lie on the face as that was cut.", "SiH3*, with the layer, moves an atom of the slab by about 1.15 Å, so it doesn't simply lie on the face as that was cut.", "The top, with the layer, moves an atom of the slab by about 0.82 Å, so it doesn't simply lie on the face as that was cut."]}, "run_times": ["a search for a fragment's layers with the learned potential PET-MAD (114 atoms): 3,923 s on 16 vCPUs (AMD EPYC).", "anneals by molecular dynamics, and relaxations with a learned potential, and not DFT (106 atoms): 85 s on one shared H100.", "relaxations with a learned potential, and not DFT (106 atoms): 1 s on one shared H100.", "rev-vdW-DF2 relaxation of a slab in our DFT code, 5 runs (106 atoms): 100 to 143 s each on 16 vCPUs (AMD EPYC).", "rev-vdW-DF2 single point on a slab in our DFT code, with a search for lower electronic states, 3 runs (106 to 112 atoms): 36 to 981 s each on 16 vCPUs (AMD EPYC, Intel Xeon).", "a search for a fragment's poses with the learned potential PET-MAD (101 atoms): 378 s on 16 vCPUs (AMD EPYC).", "a search for a step's saddles with the learned potential PET-MAD, 2 runs (102 to 112 atoms): 3,394 to 3,771 s each on 16 vCPUs (AMD EPYC, Intel Xeon).", "a search for a fragment's poses among spectators with the learned potential PET-MAD (111 atoms): 963 s on 16 vCPUs (AMD EPYC).", "rev-vdW-DF2 search for a saddle and its ends in our DFT code, with the learned potential PET-MAD choosing the steps (112 atoms): 1,545 s on 16 vCPUs (Intel Xeon).", "r²SCAN+rVV10 single point on a slab in our DFT code, with a search for lower electronic states, 2 runs (106 to 112 atoms): 188 to 244 s each on 16 vCPUs (AMD EPYC).", "optB88-vdW single point on a slab in our DFT code, with a search for lower electronic states, 2 runs (106 to 112 atoms): 56 to 198 s each on 16 vCPUs (AMD EPYC, Intel Xeon).", "RPBE single point on a slab in our DFT code, with a search for lower electronic states, 2 runs (106 to 112 atoms): 47 to 99 s each on 16 vCPUs (AMD EPYC, Intel Xeon).", "rev-vdW-DF2 force constants of an adsorbate by finite differences in our DFT code (112 atoms): 1,842 s on 16 vCPUs (Intel Xeon)."]}